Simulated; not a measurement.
{"formula": "Ca5Sn3O", "space_group": "I4/mcm", "property": "Bader charges", "method": {"name": "r²SCAN, with Bader's analysis of the density", "program": "our DFT code", "known_error": "In our tests on over 100 crystals, our DFT code's and VASP's mean charges of an element differed by 0.01 e in the median, and by about 0.3 e at most, in perchlorates, where our DFT code's match a calculation with all the electrons."}, "notes": ["Sites are numbered by element in the order of the structure's list, and are given only where an element's atoms differ by 0.05 e or more.", "A Bader charge is not an oxidation state: in a salt it's usually smaller, and in an alloy it also counts how the atoms share the space.", "Our own script averages the atoms' charges, and gives any maximum of the density on a bond between two like atoms of a non-metal or metalloid to those atoms.", "Electrons between the atoms, as in an electride, count as an atom's unless the density has a maximum there.", "The values leave out spin–orbit coupling."], "caution": "The crystal's structure or ground state is in some doubt; see the notes after the results.", "structure": {"cell": {"a": 8.209, "c": 15.018}, "sites": [["Ca", "4c", 0, 0, 0], ["Ca", "16l", 0.1506, 0.6506, 0.1607], ["Sn", "4a", 0, 0, 0.25], ["Sn", "8h", 0.3753, 0.8753, 0], ["O", "4b", 0, 0.5, 0.25]], "relaxed_in": "r²SCAN", "starting_structure": "a calculated one from the Alexandria database"}, "values": {"mean_charges_e": {"Ca": 1.39, "Sn": -1.81, "O": -1.52}, "charges_of_unlike_sites_e": {"Ca1": 1.35, "Ca2": 1.4, "Sn1": -2.26, "Sn2": -1.58}, "mean_basin_volumes_Å3": {"Ca": 15.8, "Sn": 52.2, "O": 17.7}}, "ground_state": {"method": "r²SCAN", "program": "our DFT code", "energy_above_hull_meV_per_atom": 85, "magnetic_order": "ferromagnetic", "kind_of_order_is_decided_in_this_method": false}, "notes_on_the_results": {"notes": ["The remaining notes are on the crystal's structure and ground state.", "The magnetic order is undecided, since the lowest states are too close to rank with confidence. DFT often gives a metal weak moments that the real one lacks, so this one's may not be real."]}, "run_times": {"this_property": ["Our DFT code, r²SCAN single point with Bader charges (18 atoms, 200 k-points, spin-polarised): 46 s on 16 vCPUs (AMD EPYC)."]}}